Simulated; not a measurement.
{"material": "amorphous Sc₀.₆Al₀.₄O₁.₅ on AlGaAs₂", "family": "amorphous insulators on silicon, germanium and other cubic channels", "design": {"channel": "AlGaAs2", "host": "Sc", "guest": "Al", "share": 0.4, "nitrogen": 0}, "what": "one periodic stack of amorphous Sc₀.₆Al₀.₄O₁.₅ and AlGaAs₂(001), with two interfaces", "formula": "Al47Ga24Sc35As40O99", "method": "A stack is periodic, with two abrupt interfaces on AlGaAs₂(001), and has no native oxide, interlayer, hydrogen or fixed charge. Both of the channel's faces end in Al and Ga. The insulator has just enough extra anions to take the electrons of the faces' cut bonds. The channel is an unstrained, ordered cell of eight atoms, and not a random alloy. The insulator was melted and quenched between the faces by the learned potential PET-MAD, with every mass set to 25 u, under restraints that keep the channel whole, its back bonds free of anions, the anions apart and the film unpolarised. Then r²SCAN relaxed it for up to about eight steps at one k-point, with the channel's inner planes held, and lined up the two sides by the potentials at their atoms. The insulator's edges are medians over 6 cells of the glass alone, which PET-MAD quenched and r²SCAN relaxed. They are from PBE0 with 1/ε∞ of exact exchange, in one snapshot of PET-MAD's zero-point and 300 K vibrations. The channel's edges are HSE06's at r²SCAN's lattice, with the valence edge raised as spin–orbit coupling raises r²SCAN's. The code is our DFT code, but for the channel's lattice and spin–orbit shift and the glass's ε∞, which are VASP's.", "check_against_measurements": {"summary": "This method failed its check, against internal photoemission from one group on 12 channels and photoemission from seven groups on silicon. Between channels, a change in the insulator's conduction edge over the channel's valence edge was 0.68 eV off (root mean square), where 0.5 was allowed and predicting no change gives 0.70. A change of insulator was 0.69 eV off for electrons, against 0.64, and 0.87 for holes, against 0.92. Without silica, both were about twice as far off as predicting no change. Against internal photoemission, the conduction edges of insulators other than silica lay 0.5 eV too low on silicon, on average, and 0.5 eV too high on germanium. Barriers for holes were 0.7 eV too high on average, and Al₂O₃'s and HfO₂'s on silicon 0.9 to 2.3 eV too high. Nine of the alloy channels weren't compared, SiGe among them. The channel's gap, which the barrier for electrons subtracts, is unchecked, as are the density, the permittivity and the bonds.", "properties": {}}, "caveats": ["The potential feels no long-range field, and it sets where the ions near the interface end up, and so the interface's dipole. Melting eight pairs again in r²SCAN moved their mean barriers by up to 0.7 eV, and the standard errors leave that out.", "A stack has a gap if r²SCAN gives it over 0.3 eV at its one k-point. The others are averaged in, and the mean is unsound if they are the majority.", "By our own rule, a cell is partly crystallised if its cations' strongest Bragg peak is over half a perfect crystal's. Glassy ones have 0.15 to 0.4 of it, and some lie between.", "The hybrid's gaps of these glasses can miss those of real films by about 2 eV either way. Silica's is 9.9 eV against a measured 8.9 (Afanas'ev and Stesmans, 2000)."], "this_stack": {"electron_barrier_ev": 1.383, "hole_barrier_ev": 3.334, "r2scan_gap_at_one_k_point_ev": 2.124}, "mean_of_all_stacks": {"electron_barrier_ev": 1.569, "hole_barrier_ev": 3.147, "percent_with_a_gap": 100.0}, "partly_crystallised": false, "strongest_bragg_peak_of_the_cations": 0.164, "mean_atom_of_the_channel_faces": {"bonds_to_insulator_anions": 2.0, "bonds_to_insulator_cations": 0.188, "bonds_along_the_face": 0.0, "share_with_under_four_bonds": 0.0}, "largest_force_left_ev_angstrom": 0.145, "quench_ps": 14.1, "structure_from_learned_potential": {"lattice_angstrom": [[11.347, 0.0, 0.0], [0.0, 11.347, 0.0], [0.0, 0.0, 31.733]], "sites_fractional": [["Al", 0.0482, 0.008, 0.4651], ["Ga", 0.2437, 0.2278, 0.4532], ["Al", 0.0239, 0.538, 0.4529], ["Ga", 0.2475, 0.7389, 0.4452], ["Al", 0.5114, 0.0078, 0.4439], ["Ga", 0.7139, 0.23, 0.4464], ["Al", 0.5381, 0.5258, 0.4473], ["Ga", 0.7415, 0.7316, 0.4341], ["As", 0.1248, 0.3759, 0.4115], ["As", 0.3713, 0.1231, 0.4016], ["As", 0.1334, 0.8873, 0.4052], ["As", 0.3805, 0.6174, 0.4035], ["As", 0.6261, 0.3781, 0.4001], ["As", 0.8807, 0.1165, 0.4137], ["As", 0.6225, 0.8762, 0.3987], ["As", 0.8859, 0.617, 0.3976], ["Al", 0.997, 0.2491, 0.3635], ["Ga", 0.2505, 0.0014, 0.3566], ["Al", 0.0059, 0.7574, 0.3585], ["Ga", 0.2489, 0.4943, 0.3602], ["Al", 0.4975, 0.2515, 0.3578], ["Ga", 0.7577, 0.0047, 0.3596], ["Al", 0.4955, 0.7474, 0.3571], ["Ga", 0.753, 0.4979, 0.3555], ["As", 0.1246, 0.125, 0.3129], ["As", 0.3754, 0.375, 0.3129], ["As", 0.1246, 0.625, 0.3129], ["As", 0.3754, 0.875, 0.3129], ["As", 0.6246, 0.125, 0.3129], ["As", 0.8754, 0.375, 0.3129], ["As", 0.6246, 0.625, 0.3129], ["As", 0.8754, 0.875, 0.3129], ["Al", 0.0, 0.0, 0.2682], ["Ga", 0.25, 0.25, 0.2682], ["Al", 0.0, 0.5, 0.2682], ["Ga", 0.25, 0.75, 0.2682], ["Al", 0.5, 0.0, 0.2682], ["Ga", 0.75, 0.25, 0.2682], ["Al", 0.5, 0.5, 0.2682], ["Ga", 0.75, 0.75, 0.2682], ["As", 0.1246, 0.375, 0.2235], ["As", 0.3754, 0.125, 0.2235], ["As", 0.1246, 0.875, 0.2235], ["As", 0.3754, 0.625, 0.2235], ["As", 0.6246, 0.375, 0.2235], ["As", 0.8754, 0.125, 0.2235], ["As", 0.6246, 0.875, 0.2235], ["As", 0.8754, 0.625, 0.2235], ["Al", 0.0, 0.25, 0.1788], ["Ga", 0.25, 0.0, 0.1788], ["Al", 0.0, 0.75, 0.1788], ["Ga", 0.25, 0.5, 0.1788], ["Al", 0.5, 0.25, 0.1788], ["Ga", 0.75, 0.0, 0.1788], ["Al", 0.5, 0.75, 0.1788], ["Ga", 0.75, 0.5, 0.1788], ["As", 0.1246, 0.125, 0.1341], ["As", 0.3754, 0.375, 0.1341], ["As", 0.1246, 0.625, 0.1341], ["As", 0.3754, 0.875, 0.1341], ["As", 0.6246, 0.125, 0.1341], ["As", 0.8754, 0.375, 0.1341], ["As", 0.6246, 0.625, 0.1341], ["As", 0.8754, 0.875, 0.1341], ["Al", 0.9983, 0.0074, 0.0904], ["Ga", 0.253, 0.2501, 0.0885], ["Al", 0.9996, 0.5003, 0.0872], ["Ga", 0.2514, 0.7522, 0.0893], ["Al", 0.5015, 0.001, 0.0881], ["Ga", 0.7506, 0.255, 0.086], ["Al", 0.5064, 0.4971, 0.0888], ["Ga", 0.7529, 0.7463, 0.0885], ["As", 0.1258, 0.3734, 0.0422], ["As", 0.3933, 0.1408, 0.0435], ["As", 0.134, 0.8922, 0.0494], ["As", 0.3849, 0.6284, 0.0455], ["As", 0.6362, 0.3887, 0.0397], ["As", 0.8884, 0.1365, 0.0413], ["As", 0.627, 0.8713, 0.0427], ["As", 0.8829, 0.6314, 0.0412], ["Al", 0.0417, 0.2284, 0.9908], ["Ga", 0.2511, 0.0258, 0.005], ["Al", 0.9984, 0.7867, 0.0042], ["Ga", 0.2719, 0.4903, 0.004], ["Al", 0.4947, 0.2868, 0.9934], ["Ga", 0.7784, 0.9835, 0.0057], ["Al", 0.5345, 0.7163, 0.9981], ["Ga", 0.7563, 0.5231, 0.9899], ["O", 0.6733, 0.57, 0.8625], ["Sc", 0.2153, 0.1053, 0.9129], ["O", 0.8561, 0.7856, 0.7003], ["Al", 0.9473, 0.732, 0.8676], ["Sc", 0.1966, 0.3157, 0.8325], ["O", 0.7859, 0.0316, 0.7018], ["O", 0.1212, 0.6588, 0.555], ["Al", 0.48, 0.2029, 0.8764], ["Sc", 0.6939, 0.6915, 0.5244], ["O", 0.1257, 0.1352, 0.4854], ["O", 0.2992, 0.8991, 0.716], ["Al", 0.7958, 0.6211, 0.6926], ["Sc", 0.5095, 0.4662, 0.8368], ["O", 0.0906, 0.099, 0.7365], ["Al", 0.1552, 0.6737, 0.9279], ["O", 0.3231, 0.77, 0.5723], ["O", 0.3209, 0.507, 0.5382], ["O", 0.7857, 0.396, 0.8062], ["O", 0.6569, 0.0824, 0.5518], ["O", 0.7788, 0.8939, 0.6209], ["O", 0.9916, 0.7698, 0.6286], ["O", 0.6036, 0.2729, 0.7733], ["Sc", 0.0399, 0.1003, 0.6148], ["Sc", 0.7403, 0.4833, 0.6104], ["Al", 0.2427, 0.1554, 0.7338], ["O", 0.9644, 0.2215, 0.6523], ["O", 0.3964, 0.2318, 0.6271], ["Al", 0.4895, 0.489, 0.6664], ["Sc", 0.4957, 0.1247, 0.5217], ["Al", 0.3092, 0.6182, 0.6778], ["O", 0.2408, 0.7706, 0.8974], ["Sc", 0.325, 0.4231, 0.9157], ["O", 0.8079, 0.7779, 0.4837], ["O", 0.1963, 0.9449, 0.7992], ["O", 0.9167, 0.1927, 0.8138], ["Al", 0.3227, 0.0406, 0.8134], ["O", 0.9453, 0.5474, 0.5002], ["O", 0.7601, 0.6509, 0.6381], ["O", 0.8494, 0.8163, 0.896], ["Sc", 0.935, 0.1445, 0.7066], ["O", 0.1816, 0.9556, 0.6217], ["O", 0.9649, 0.1382, 0.5588], ["O", 0.9786, 0.0391, 0.9095], ["O", 0.4473, 0.1378, 0.8268], ["O", 0.293, 0.7368, 0.8162], ["Sc", 0.7422, 0.9345, 0.7642], ["O", 0.8507, 0.7149, 0.5576], ["O", 0.5706, 0.8095, 0.5483], ["Al", 0.2103, 0.8436, 0.8465], ["O", 0.9489, 0.5678, 0.7019], ["Al", 0.8512, 0.9157, 0.6701], ["Sc", 0.0586, 0.0717, 0.801], ["O", 0.5677, 0.0768, 0.891], ["O", 0.4293, 0.0003, 0.5687], ["Sc", 0.0287, 0.7108, 0.6885], ["Sc", 0.7233, 0.6445, 0.8025], ["O", 0.635, 0.624, 0.97], ["Al", 0.675, 0.1415, 0.925], ["Sc", 0.6187, 0.9489, 0.5889], ["O", 0.3439, 0.2378, 0.9003], ["Sc", 0.5749, 0.9694, 0.8398], ["O", 0.573, 0.4271, 0.6281], ["O", 0.8829, 0.2999, 0.7339], ["O", 0.1191, 0.1679, 0.8607], ["Sc", 0.0176, 0.4984, 0.5546], ["Al", 0.9869, 0.8099, 0.7898], ["O", 0.7373, 0.2967, 0.5012], ["O", 0.5837, 0.3187, 0.862], ["O", 0.6968, 0.0521, 0.8067], ["O", 0.216, 0.5382, 0.9496], ["O", 0.0774, 0.7788, 0.7456], ["O", 0.934, 0.3862, 0.869], ["Sc", 0.953, 0.1993, 0.8863], ["Sc", 0.5739, 0.2508, 0.6188], ["O", 0.5146, 0.2982, 0.5515], ["O", 0.1534, 0.1324, 0.9756], ["O", 0.2298, 0.1266, 0.6745], ["Al", 0.5351, 0.6241, 0.7339], ["O", 0.4473, 0.5365, 0.8906], ["O", 0.8228, 0.4743, 0.9392], ["Al", 0.3973, 0.3835, 0.5231], ["O", 0.6362, 0.2293, 0.6848], ["Sc", 0.9696, 0.7424, 0.508], ["Sc", 0.5682, 0.6598, 0.9085], ["Sc", 0.6867, 0.3571, 0.7235], ["O", 0.6832, 0.5235, 0.5503], ["O", 0.8966, 0.8844, 0.9816], ["O", 0.7312, 0.3026, 0.5882], ["Al", 0.4186, 0.8546, 0.5334], ["Al", 0.8466, 0.7521, 0.6097], ["Sc", 0.796, 0.1918, 0.5486], ["O", 0.752, 0.0234, 0.9478], ["O", 0.3875, 0.0934, 0.7433], ["O", 0.0299, 0.6287, 0.8972], ["O", 0.0267, 0.9047, 0.5035], ["Al", 0.4398, 0.9362, 0.7405], ["O", 0.1837, 0.1678, 0.5833], ["O", 0.465, 0.7578, 0.9519], ["O", 0.7693, 0.458, 0.6785], ["Sc", 0.1618, 0.966, 0.6858], ["O", 0.4457, 0.9648, 0.4912], ["Al", 0.2744, 0.652, 0.5367], ["Sc", 0.4334, 0.252, 0.7742], ["Sc", 0.0211, 0.4525, 0.9151], ["Sc", 0.1637, 0.7826, 0.6024], ["O", 0.3383, 0.2531, 0.5007], ["Al", 0.6345, 0.0743, 0.6882], ["O", 0.5797, 0.2298, 0.9534], ["O", 0.5363, 0.4616, 0.7188], ["O", 0.2933, 0.9795, 0.868], ["O", 0.4515, 0.7612, 0.7479], ["O", 0.5903, 0.1294, 0.4653], ["O", 0.3307, 0.7506, 0.4964], ["Sc", 0.1716, 0.4402, 0.7371], ["O", 0.1174, 0.3966, 0.6812], ["O", 0.1025, 0.7397, 0.9713], ["Sc", 0.2543, 0.7647, 0.756], ["O", 0.5377, 0.5919, 0.7927], ["O", 0.2356, 0.1694, 0.7928], ["O", 0.9244, 0.4659, 0.6083], ["O", 0.3812, 0.3843, 0.9766], ["O", 0.9208, 0.9474, 0.7805], ["Sc", 0.9433, 0.4038, 0.6674], ["O", 0.3119, 0.9904, 0.9521], ["O", 0.3353, 0.4745, 0.6565], ["O", 0.438, 0.9315, 0.7989], ["O", 0.6322, 0.6364, 0.4648], ["O", 0.1139, 0.6599, 0.4648], ["O", 0.7706, 0.2203, 0.8895], ["O", 0.6591, 0.814, 0.8026], ["O", 0.8912, 0.6991, 0.8136], ["O", 0.0763, 0.3826, 0.7871], ["O", 0.2912, 0.3066, 0.7264], ["Sc", 0.3785, 0.8687, 0.9156], ["Al", 0.6341, 0.3898, 0.5286], ["O", 0.0055, 0.2887, 0.9424], ["Sc", 0.2657, 0.3111, 0.6592], ["O", 0.5151, 0.811, 0.8726], ["O", 0.5801, 0.0536, 0.6373], ["O", 0.2006, 0.7136, 0.659], ["O", 0.0566, 0.8188, 0.841], ["Sc", 0.7653, 0.4154, 0.8832], ["Al", 0.9241, 0.3361, 0.7889], ["Al", 0.0991, 0.2049, 0.5367], ["O", 0.5854, 0.9687, 0.725], ["O", 0.4659, 0.6407, 0.6799], ["O", 0.0818, 0.3541, 0.5347], ["O", 0.1768, 0.4135, 0.8831], ["Al", 0.8784, 0.936, 0.9278], ["O", 0.6962, 0.6353, 0.7362], ["O", 0.5178, 0.4383, 0.4919], ["Sc", 0.3189, 0.0797, 0.6104], ["Sc", 0.4682, 0.751, 0.8119], ["Sc", 0.7152, 0.2258, 0.8203], ["O", 0.3656, 0.3774, 0.8153], ["O", 0.2513, 0.5975, 0.7298], ["O", 0.9873, 0.9919, 0.6675]]}, "structure_after_r2scan": {"lattice_angstrom": [[11.347, 0.0, 0.0], [0.0, 11.347, 0.0], [0.0, 0.0, 31.733]], "sites_fractional": [["Al", 0.0388, 0.9978, 0.4641], ["Ga", 0.2362, 0.2167, 0.4537], ["Al", 0.0184, 0.53, 0.4518], ["Ga", 0.2398, 0.7331, 0.4447], ["Al", 0.505, 0.9999, 0.444], ["Ga", 0.7073, 0.2209, 0.4475], ["Al", 0.5303, 0.5173, 0.4465], ["Ga", 0.7352, 0.7244, 0.4354], ["As", 0.1235, 0.3695, 0.4116], ["As", 0.3673, 0.1186, 0.4018], ["As", 0.1295, 0.8826, 0.4048], ["As", 0.3761, 0.6147, 0.4032], ["As", 0.6248, 0.3715, 0.4005], ["As", 0.8757, 0.1119, 0.414], ["As", 0.6207, 0.8711, 0.3994], ["As", 0.8815, 0.6144, 0.3978], ["Al", 0.9944, 0.2459, 0.3637], ["Ga", 0.2476, 0.9979, 0.3564], ["Al", 0.0026, 0.7541, 0.3586], ["Ga", 0.246, 0.4911, 0.36], ["Al", 0.4945, 0.2479, 0.358], ["Ga", 0.7546, 0.0013, 0.3598], ["Al", 0.4935, 0.7449, 0.3571], ["Ga", 0.75, 0.4946, 0.3558], ["As", 0.1246, 0.125, 0.3129], ["As", 0.3754, 0.375, 0.3129], ["As", 0.1246, 0.625, 0.3129], ["As", 0.3754, 0.875, 0.3129], ["As", 0.6246, 0.125, 0.3129], ["As", 0.8754, 0.375, 0.3129], ["As", 0.6246, 0.625, 0.3129], ["As", 0.8754, 0.875, 0.3129], ["Al", 0.0, 0.0, 0.2682], ["Ga", 0.25, 0.25, 0.2682], ["Al", 0.0, 0.5, 0.2682], ["Ga", 0.25, 0.75, 0.2682], ["Al", 0.5, 0.0, 0.2682], ["Ga", 0.75, 0.25, 0.2682], ["Al", 0.5, 0.5, 0.2682], ["Ga", 0.75, 0.75, 0.2682], ["As", 0.1246, 0.375, 0.2235], ["As", 0.3754, 0.125, 0.2235], ["As", 0.1246, 0.875, 0.2235], ["As", 0.3754, 0.625, 0.2235], ["As", 0.6246, 0.375, 0.2235], ["As", 0.8754, 0.125, 0.2235], ["As", 0.6246, 0.875, 0.2235], ["As", 0.8754, 0.625, 0.2235], ["Al", 0.0, 0.25, 0.1788], ["Ga", 0.25, 0.0, 0.1788], ["Al", 0.0, 0.75, 0.1788], ["Ga", 0.25, 0.5, 0.1788], ["Al", 0.5, 0.25, 0.1788], ["Ga", 0.75, 0.0, 0.1788], ["Al", 0.5, 0.75, 0.1788], ["Ga", 0.75, 0.5, 0.1788], ["As", 0.1246, 0.125, 0.1341], ["As", 0.3754, 0.375, 0.1341], ["As", 0.1246, 0.625, 0.1341], ["As", 0.3754, 0.875, 0.1341], ["As", 0.6246, 0.125, 0.1341], ["As", 0.8754, 0.375, 0.1341], ["As", 0.6246, 0.625, 0.1341], ["As", 0.8754, 0.875, 0.1341], ["Al", 0.9956, 0.0079, 0.0904], ["Ga", 0.2507, 0.25, 0.0883], ["Al", 0.9973, 0.5004, 0.0874], ["Ga", 0.2486, 0.7531, 0.0905], ["Al", 0.4968, 0.0034, 0.0878], ["Ga", 0.7462, 0.2563, 0.0873], ["Al", 0.5012, 0.4995, 0.089], ["Ga", 0.7509, 0.7473, 0.0887], ["As", 0.1162, 0.3673, 0.0419], ["As", 0.3855, 0.1389, 0.0407], ["As", 0.1267, 0.8863, 0.0493], ["As", 0.3745, 0.6269, 0.0454], ["As", 0.6247, 0.3845, 0.0401], ["As", 0.8777, 0.1357, 0.0417], ["As", 0.6154, 0.8667, 0.0434], ["As", 0.8784, 0.6296, 0.0405], ["Al", 0.0244, 0.2243, 0.9902], ["Ga", 0.2371, 0.0222, 0.0048], ["Al", 0.9868, 0.7891, 0.0033], ["Ga", 0.2577, 0.4891, 0.0049], ["Al", 0.4816, 0.2897, 0.9914], ["Ga", 0.7615, 0.9839, 0.008], ["Al", 0.5214, 0.714, 0.9979], ["Ga", 0.7405, 0.5207, 0.9932], ["O", 0.6576, 0.5524, 0.8645], ["Sc", 0.1427, 0.0447, 0.9152], ["O", 0.8438, 0.7633, 0.7002], ["Al", 0.9267, 0.7263, 0.8679], ["Sc", 0.197, 0.2939, 0.8391], ["O", 0.7733, 0.0105, 0.7016], ["O", 0.1114, 0.6435, 0.5545], ["Al", 0.4656, 0.199, 0.873], ["Sc", 0.6863, 0.6753, 0.5252], ["O", 0.1165, 0.1245, 0.4845], ["O", 0.2896, 0.8751, 0.7151], ["Al", 0.7835, 0.6, 0.6927], ["Sc", 0.4781, 0.4502, 0.8365], ["O", 0.0772, 0.0763, 0.7356], ["Al", 0.1309, 0.6722, 0.9273], ["O", 0.3135, 0.7544, 0.5721], ["O", 0.3101, 0.4948, 0.5358], ["O", 0.773, 0.3815, 0.7907], ["O", 0.6442, 0.0687, 0.5544], ["O", 0.7679, 0.872, 0.6211], ["O", 0.9827, 0.7469, 0.6285], ["O", 0.5964, 0.2379, 0.7707], ["Sc", 0.0289, 0.0733, 0.6125], ["Sc", 0.7325, 0.4594, 0.6118], ["Al", 0.227, 0.1328, 0.7346], ["O", 0.9662, 0.1991, 0.6504], ["O", 0.3835, 0.212, 0.6266], ["Al", 0.4791, 0.4646, 0.6687], ["Sc", 0.4865, 0.1114, 0.5227], ["Al", 0.2982, 0.5935, 0.6792], ["O", 0.2275, 0.7534, 0.8954], ["Sc", 0.2998, 0.4321, 0.9161], ["O", 0.7996, 0.7663, 0.4857], ["O", 0.1819, 0.9257, 0.7966], ["O", 0.9026, 0.184, 0.8129], ["Al", 0.308, 0.0243, 0.8104], ["O", 0.9405, 0.5342, 0.4991], ["O", 0.7496, 0.6293, 0.6381], ["O", 0.8285, 0.8117, 0.896], ["Sc", 0.9256, 0.1203, 0.7034], ["O", 0.1713, 0.9333, 0.6221], ["O", 0.9534, 0.1204, 0.5574], ["O", 0.9652, 0.0241, 0.9121], ["O", 0.429, 0.1245, 0.8259], ["O", 0.2813, 0.7191, 0.8158], ["Sc", 0.7265, 0.9183, 0.7667], ["O", 0.8439, 0.6937, 0.558], ["O", 0.5614, 0.7944, 0.5483], ["Al", 0.1968, 0.8261, 0.8446], ["O", 0.9349, 0.548, 0.7018], ["Al", 0.8374, 0.8936, 0.6708], ["Sc", 0.0456, 0.0552, 0.8002], ["O", 0.5398, 0.0695, 0.893], ["O", 0.4191, 0.983, 0.5685], ["Sc", 0.016, 0.6888, 0.689], ["Sc", 0.7108, 0.6197, 0.8027], ["O", 0.6215, 0.62, 0.9705], ["Al", 0.6526, 0.1315, 0.9251], ["Sc", 0.6061, 0.9309, 0.59], ["O", 0.3404, 0.2789, 0.886], ["Sc", 0.5567, 0.959, 0.8416], ["O", 0.5627, 0.407, 0.6297], ["O", 0.8843, 0.277, 0.7289], ["O", 0.0993, 0.1516, 0.8642], ["Sc", 0.0067, 0.4831, 0.5546], ["Al", 0.9729, 0.7939, 0.7896], ["O", 0.7288, 0.2847, 0.5029], ["O", 0.5733, 0.3081, 0.8563], ["O", 0.685, 0.0362, 0.8105], ["O", 0.189, 0.5425, 0.9526], ["O", 0.0642, 0.7581, 0.7462], ["O", 0.8924, 0.3771, 0.8702], ["Sc", 0.9319, 0.1965, 0.8847], ["Sc", 0.5648, 0.2313, 0.6212], ["O", 0.507, 0.2874, 0.5509], ["O", 0.1294, 0.1203, 0.9756], ["O", 0.2219, 0.1023, 0.6754], ["Al", 0.5228, 0.6027, 0.7351], ["O", 0.426, 0.5356, 0.8886], ["O", 0.8032, 0.4632, 0.9431], ["Al", 0.3881, 0.3706, 0.5226], ["O", 0.6268, 0.2111, 0.6855], ["Sc", 0.9624, 0.7292, 0.5084], ["Sc", 0.5534, 0.6523, 0.9087], ["Sc", 0.6831, 0.3424, 0.7264], ["O", 0.6757, 0.5052, 0.5512], ["O", 0.8754, 0.8821, 0.9843], ["O", 0.7252, 0.2783, 0.5932], ["Al", 0.4099, 0.841, 0.5331], ["Al", 0.8369, 0.7302, 0.6101], ["Sc", 0.7841, 0.1767, 0.5501], ["O", 0.7325, 0.0177, 0.9489], ["O", 0.3643, 0.0651, 0.7488], ["O", 0.0055, 0.6212, 0.8978], ["O", 0.0198, 0.8916, 0.5017], ["Al", 0.4278, 0.9126, 0.7417], ["O", 0.1724, 0.1422, 0.5822], ["O", 0.4508, 0.7519, 0.9515], ["O", 0.7602, 0.436, 0.679], ["Sc", 0.1511, 0.9437, 0.6856], ["O", 0.4399, 0.9531, 0.491], ["Al", 0.264, 0.64, 0.5355], ["Sc", 0.4259, 0.2329, 0.7707], ["Sc", 0.9917, 0.4463, 0.914], ["Sc", 0.1553, 0.7597, 0.6035], ["O", 0.3318, 0.2382, 0.5009], ["Al", 0.6229, 0.0568, 0.6895], ["O", 0.5686, 0.2399, 0.9498], ["O", 0.5246, 0.4381, 0.7215], ["O", 0.2699, 0.9626, 0.8663], ["O", 0.4431, 0.7431, 0.749], ["O", 0.5844, 0.1197, 0.4664], ["O", 0.3215, 0.7412, 0.4962], ["Sc", 0.184, 0.4131, 0.7442], ["O", 0.1117, 0.3765, 0.6884], ["O", 0.0747, 0.7713, 0.9612], ["Sc", 0.2417, 0.744, 0.7558], ["O", 0.5246, 0.5729, 0.7938], ["O", 0.2109, 0.1525, 0.7938], ["O", 0.9184, 0.4465, 0.6095], ["O", 0.366, 0.3863, 0.9752], ["O", 0.9076, 0.9319, 0.7803], ["Sc", 0.9391, 0.3825, 0.6697], ["O", 0.2797, 0.9709, 0.9513], ["O", 0.3252, 0.4502, 0.6582], ["O", 0.4261, 0.9124, 0.8005], ["O", 0.6263, 0.6252, 0.4648], ["O", 0.1084, 0.6512, 0.4642], ["O", 0.7506, 0.2007, 0.8888], ["O", 0.646, 0.7935, 0.8026], ["O", 0.875, 0.687, 0.8144], ["O", 0.0683, 0.3633, 0.7885], ["O", 0.2907, 0.2761, 0.7248], ["Sc", 0.3598, 0.8588, 0.9145], ["Al", 0.6214, 0.3788, 0.5267], ["O", 0.9829, 0.2793, 0.9412], ["Sc", 0.2515, 0.2883, 0.6605], ["O", 0.5021, 0.8005, 0.8729], ["O", 0.5642, 0.0316, 0.6393], ["O", 0.1893, 0.6879, 0.6601], ["O", 0.0405, 0.8086, 0.8415], ["Sc", 0.7301, 0.3983, 0.8917], ["Al", 0.9178, 0.3208, 0.7829], ["Al", 0.0884, 0.1884, 0.5366], ["O", 0.5718, 0.9554, 0.7276], ["O", 0.4547, 0.6167, 0.6818], ["O", 0.073, 0.338, 0.5361], ["O", 0.1478, 0.4082, 0.8836], ["Al", 0.8566, 0.9257, 0.9304], ["O", 0.6836, 0.6129, 0.7365], ["O", 0.5071, 0.4268, 0.4904], ["Sc", 0.3087, 0.0586, 0.611], ["Sc", 0.4586, 0.7345, 0.8129], ["Sc", 0.709, 0.215, 0.8181], ["O", 0.3436, 0.3696, 0.8042], ["O", 0.2462, 0.5763, 0.7318], ["O", 0.9751, 0.9676, 0.6667]]}, "definitions": "The barrier for holes is the channel's valence edge less the insulator's, and that for electrons is the insulator's conduction edge less the channel's. By our own rule, the glass's valence edge passes over one filled level for every 20 anions, which in oxides usually puts it 0.2 to 0.7 eV under the highest, and with nitrogen can put it further. Its conduction edge passes over up to as many empty levels that are spread over fewer than ten atoms.", "run_times": ["r²SCAN and HSE06 on the channel's crystal in our DFT code (8 atoms): 41 s on 16 vCPUs (AMD EPYC).", "melt, quench and vibrations of the glass with PET-MAD, 6 runs (115 atoms): 2,468 to 2,528 s each on 4 vCPUs (AMD EPYC).", "r²SCAN relaxation of the glass in our DFT code, 6 runs (115 atoms): 87 to 407 s each on 16 vCPUs (AMD EPYC, Intel Xeon).", "levels of the glass in our DFT code, once with HSE06 and twice with dielectric-dependent PBE0, 6 runs (115 atoms): 326 to 812 s each on 16 vCPUs (AMD EPYC, Intel Xeon).", "melt and quench of the insulator on the channel with PET-MAD, 10 runs (245 atoms): 1,006 to 1,972 s each on 16 vCPUs (AMD EPYC).", "r²SCAN relaxation of the stack in our DFT code, 10 runs (245 atoms): 187 to 433 s each on 16 vCPUs (Intel Xeon)."]}